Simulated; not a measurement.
{"material": "amorphous SiO₂/largely crystalline HfO₂ with an oxide layer of Eu", "family": "dipole layers between amorphous silica and largely crystalline hafnia", "design": {"dopant": "Eu", "codopant": null, "share": 50}, "added_cations_1e14_per_cm2": {"Eu": 7.26}, "method": "Learned potentials made this structure. NEP89 quenched the two films, and PET-MAD relaxed them, and then, with every mass set to 25 u, melted the middle of the stack at 5000 K, held it at 3200 K for 4.5 ps, cooled it to 1400 K in 9 ps and then to 100 K, and relaxed it. r²SCAN in VASP at 420 eV (PAW, Γ point, dipole correction) then relaxed it for up to 12 steps, towards 0.12 eV/Å. Atoms tagged 0 stayed where the potentials put them, and those tagged 2 moved as one body. A threshold shift is the vacuum step of a blank, which is the same stack with a layer of HfO₂, less this stack's. The learned potential is poor for open 4f shells, so it melted Y in place of Eu, and only the DFT relaxation tells the two apart. There Eu is trivalent, with its 4f electrons held in the core, so their levels are left out of the gap. Our DFT code has no PAW file of Eu, Gd or Yb with 4f in the core, so VASP calculated these cells. The undoped ones are our DFT code's.", "check_against_measurements": "This method missed its check: for six elements, differences between mean shifts were 0.32 V off, where 0.25 was allowed and predicting no change gives 0.44. That supports a large change's direction, and not its size. The other quantities are unchecked. No measured shift was compared for Eu.", "limits": "There is no silicon channel, gate metal or fixed charge, and the layer was put at the interface by hand. The potentials have no explicit long-range electrostatics. PET-MAD's energies favour large dipoles more than r²SCAN's do, so it probably exaggerates differences between layers. The slab's free faces can set its gap. The melt's height is fixed by an assumed volume for each oxide, which the added thickness mostly repeats.", "note": "This is one small glass. Its step scatters from glass to glass by 0.6 to 1.2 V, depending on the layer, so only the mean of many is a prediction. A state's shares are of its weight inside VASP's PAW spheres, and another division would give other shares.", "zero_of_the_shifts": "The blank only adds HfO₂ to HfO₂, which should shift nothing, yet its vacuum step lies 0.26 ± 0.05 V from that of the stack with no layer, for an unknown cause. So the zero of these shifts is unsure by about that much, and those from the blank were mostly more negative than the measured ones.", "threshold_shift_of_all_cells_V": {"mean": -0.406, "standard_error": 0.071, "cells": 128, "mean_from_the_stack_with_no_layer": -0.141}, "r2SCAN": {"vacuum_step_hafnia_less_silica_eV": -1.403, "slab_gap_eV": 4.016, "highest_filled_state_shares": {"Si": 0.01, "O": 0.93, "Hf": 0.0, "Eu": 0.06}, "lowest_empty_state_shares": {"Si": 0.0, "O": 0.15, "Hf": 0.85, "Eu": 0.0}, "threshold_shift_V": 0.162, "largest_force_left_eV_per_angstrom": 0.548, "dopants": {"Eu": {"effective_coordination_number": 5.57, "oxygen_bond_angstrom": 2.33, "share_of_its_oxygens_on_Si": 0.51, "share_of_its_oxygens_on_Hf": 0.54}}, "Si_O_Si_bridges": 40, "oxygens_on_one_Si": 16, "O_O_bonds": 0}, "structure_from_the_learned_potentials": {"cell_angstrom": [10.5, 10.5, 29.0], "elements": "Si Si O O O O Si Si O Si Si Si O O Si O O O O O Si Si Si O Si Si O O Si Si O Si O O O O O Si Si O O O O O O O O O O O Si O Si O O O Si O O O Si O O O O O O O O Si Si O O O O O Hf Hf Hf O O O Hf O O O O O Hf O Hf O Hf O O O O Hf O O Hf O Hf Hf Hf O O Hf Hf O Hf O O O O O Hf O O O O O Hf Hf Hf O Hf O Hf O O O O O O Hf O O O O O Hf O Hf O Eu O Eu O O O O O O Eu Eu Eu Eu O O O Eu Eu O", "tags": "11101110100010000010101010011111000100001110011001001010010111100110010111211111121212222121212112221222111211222212111221212112221111222222112111111111111111111111", "positions_angstrom": [[1.41, 0.881, 11.893], [8.018, 1.112, 9.186], [2.259, 5.947, 9.715], [2.651, 1.291, 7.227], [6.696, 8.602, 14.855], [8.206, 9.688, 12.375], [5.538, 8.808, 13.69], [8.625, 1.405, 6.118], [8.841, 7.119, 12.445], [2.862, 2.906, 7.158], [1.826, 6.92, 8.511], [10.411, 3.842, 6.068], [3.488, 8.537, 10.953], [6.499, 3.457, 7.391], [7.624, 4.631, 7.435], [4.256, 3.054, 6.236], [7.015, 5.874, 6.611], [8.949, 10.359, 5.695], [6.298, 8.079, 12.403], [7.37, 8.236, 5.57], [9.126, 0.498, 12.014], [3.783, 0.12, 7.265], [2.451, 4.31, 9.922], [3.461, 9.398, 6.234], [7.785, 8.216, 11.794], [7.291, 8.768, 8.776], [8.755, 1.414, 7.761], [5.044, 5.778, 12.861], [10.301, 0.156, 16.302], [7.561, 3.822, 10.202], [8.547, 1.576, 13.081], [5.92, 4.472, 12.85], [2.096, 7.242, 5.365], [6.136, 8.044, 7.886], [7.091, 1.838, 5.632], [10.428, 4.862, 12.351], [9.135, 4.276, 6.981], [0.604, 6.722, 5.852], [6.324, 7.329, 6.422], [3.176, 3.6, 8.616], [0.13, 10.479, 12.348], [2.486, 0.98, 13.085], [7.114, 2.37, 9.633], [7.843, 4.937, 8.999], [9.776, 2.42, 5.486], [7.684, 8.083, 10.195], [1.572, 8.418, 9.155], [1.421, 3.504, 6.651], [3.222, 7.095, 7.687], [8.985, 3.514, 10.874], [3.409, 7.758, 6.209], [8.639, 8.682, 7.817], [10.334, 6.407, 12.952], [4.869, 7.239, 5.701], [4.062, 8.168, 13.831], [10.0, 7.893, 5.587], [8.78, 8.806, 6.168], [1.996, 0.257, 10.522], [7.026, 10.352, 9.024], [6.482, 4.201, 11.337], [0.028, 3.694, 11.212], [5.099, 3.368, 13.806], [0.863, 3.88, 9.856], [5.224, 0.85, 7.04], [3.758, 9.966, 8.726], [0.796, 9.325, 19.926], [3.056, 4.285, 11.394], [0.204, 5.249, 5.231], [0.657, 6.54, 7.469], [2.718, 9.401, 9.867], [5.748, 2.313, 6.519], [9.047, 0.783, 10.413], [2.761, 5.93, 15.874], [9.385, 2.591, 19.168], [7.989, 2.313, 23.763], [0.916, 9.596, 15.783], [7.781, 5.912, 17.947], [5.251, 4.167, 19.515], [5.037, 7.522, 19.686], [8.365, 4.786, 16.272], [4.017, 2.659, 19.123], [2.739, 5.818, 23.757], [10.442, 7.365, 19.561], [10.431, 2.316, 23.706], [8.734, 10.084, 16.522], [7.991, 5.812, 23.758], [2.733, 9.317, 23.761], [10.385, 7.569, 21.749], [9.136, 7.565, 23.336], [8.51, 7.758, 19.238], [6.549, 9.313, 22.236], [1.394, 3.785, 17.834], [9.137, 0.562, 23.338], [1.121, 5.798, 20.175], [7.662, 4.06, 21.946], [3.442, 8.679, 16.538], [8.548, 0.065, 19.117], [3.883, 0.564, 23.336], [5.135, 0.563, 21.751], [7.664, 0.561, 21.95], [6.009, 3.854, 15.696], [5.136, 7.562, 21.749], [3.883, 7.566, 23.333], [3.885, 4.065, 23.338], [7.58, 9.092, 18.021], [6.048, 9.332, 20.067], [2.722, 1.332, 15.768], [1.3, 5.818, 22.23], [10.306, 0.732, 19.662], [6.431, 5.836, 20.082], [6.549, 5.812, 22.235], [7.663, 7.564, 21.948], [5.135, 4.064, 21.753], [10.386, 0.564, 21.75], [3.229, 0.447, 18.46], [10.432, 5.817, 23.703], [4.216, 6.781, 16.753], [6.534, 4.055, 17.964], [3.369, 8.37, 19.222], [2.413, 7.569, 21.942], [2.414, 0.568, 21.945], [6.332, 2.242, 20.024], [6.548, 2.31, 22.236], [0.319, 3.986, 19.526], [1.297, 9.318, 22.231], [0.945, 3.828, 14.922], [4.997, 0.637, 19.511], [10.427, 9.318, 23.705], [1.3, 2.317, 22.233], [2.738, 2.317, 23.762], [1.214, 2.236, 20.147], [0.911, 7.552, 17.837], [5.374, 10.426, 13.807], [9.597, 5.464, 18.669], [5.174, 9.313, 23.704], [9.136, 4.062, 23.333], [5.18, 2.313, 23.71], [5.182, 5.817, 23.709], [7.984, 9.314, 23.769], [2.414, 4.066, 21.946], [6.016, 7.68, 17.948], [2.807, 2.321, 17.515], [10.386, 4.063, 21.748], [2.093, 9.247, 17.93], [9.959, 6.204, 14.524], [9.332, 3.328, 14.557], [7.248, 4.554, 13.875], [0.764, 5.552, 16.332], [7.22, 2.234, 15.809], [0.576, 0.49, 17.767], [4.176, 3.352, 16.379], [1.189, 7.152, 12.661], [6.167, 0.317, 17.928], [0.706, 2.389, 11.913], [3.272, 6.72, 12.044], [7.747, 6.627, 14.816], [7.401, 0.356, 14.655], [7.626, 1.998, 18.084], [9.963, 1.469, 15.463], [8.254, 7.427, 16.773], [4.252, 5.772, 18.614], [2.842, 9.897, 14.668], [2.832, 2.931, 14.238], [5.824, 5.887, 15.92]]}, "structure_after_r2SCAN": {"cell_angstrom": [10.5, 10.5, 29.0], "elements": "Si Si O O O O Si Si O Si Si Si O O Si O O O O O Si Si Si O Si Si O O Si Si O Si O O O O O Si Si O O O O O O O O O O O Si O Si O O O Si O O O Si O O O O O O O O Si Si O O O O O Hf Hf Hf O O O Hf O O O O O Hf O Hf O Hf O O O O Hf O O Hf O Hf Hf Hf O O Hf Hf O Hf O O O O O Hf O O O O O Hf Hf Hf O Hf O Hf O O O O O O Hf O O O O O Hf O Hf O Eu O Eu O O O O O O Eu Eu Eu Eu O O O Eu Eu O", "tags": "11101110100010000010101010011111000100001110011001001010010111100110010111211111121212222121212112221222111211222212111221212112221111222222112111111111111111111111", "positions_angstrom": [[1.366, 0.887, 11.754], [8.055, 1.082, 9.176], [2.191, 5.896, 9.693], [2.651, 1.291, 7.227], [6.455, 8.303, 14.902], [8.248, 9.493, 12.283], [5.482, 8.509, 13.579], [8.625, 1.405, 6.118], [9.009, 7.001, 12.254], [2.862, 2.906, 7.158], [1.826, 6.92, 8.511], [10.411, 3.842, 6.068], [3.357, 8.576, 10.999], [6.499, 3.457, 7.391], [7.624, 4.631, 7.435], [4.256, 3.054, 6.236], [7.015, 5.874, 6.611], [8.949, 10.359, 5.695], [6.463, 7.677, 12.469], [7.37, 8.236, 5.57], [9.128, 0.326, 11.924], [3.783, 0.12, 7.265], [2.394, 4.249, 9.872], [3.461, 9.398, 6.234], [7.853, 8.018, 11.726], [7.291, 8.768, 8.776], [8.755, 1.414, 7.761], [4.951, 5.585, 12.864], [10.121, -0.29, 16.195], [7.592, 3.849, 10.232], [8.47, 1.368, 12.949], [5.78, 4.249, 12.767], [2.096, 7.242, 5.365], [6.136, 8.044, 7.886], [7.091, 1.838, 5.632], [10.859, 5.087, 12.059], [9.135, 4.276, 6.981], [0.604, 6.722, 5.852], [6.324, 7.329, 6.422], [3.176, 3.6, 8.616], [0.155, 10.407, 12.277], [2.482, 0.818, 12.9], [7.255, 2.375, 9.67], [7.843, 4.937, 8.999], [9.776, 2.42, 5.486], [7.638, 7.996, 10.142], [1.55, 8.414, 9.124], [1.421, 3.504, 6.651], [3.222, 7.095, 7.687], [8.977, 3.726, 11.075], [3.409, 7.758, 6.209], [8.639, 8.682, 7.817], [10.437, 6.416, 12.934], [4.869, 7.239, 5.701], [4.02, 7.881, 13.637], [10.0, 7.893, 5.587], [8.78, 8.806, 6.168], [1.894, 0.306, 10.345], [7.026, 10.352, 9.024], [6.381, 4.146, 11.244], [0.076, 3.754, 11.183], [4.948, 3.114, 13.659], [0.824, 3.764, 9.752], [5.224, 0.85, 7.04], [3.758, 9.966, 8.726], [0.84, 8.719, 19.78], [3.026, 4.17, 11.318], [0.204, 5.249, 5.231], [0.657, 6.54, 7.469], [2.674, 9.421, 9.837], [5.748, 2.313, 6.519], [9.115, 0.676, 10.342], [2.723, 5.351, 15.821], [9.392, 1.981, 19.049], [7.985, 1.702, 23.557], [0.505, 9.084, 15.48], [7.74, 5.434, 17.789], [5.246, 3.554, 19.32], [5.024, 6.856, 19.501], [8.389, 4.426, 16.133], [4.05, 2.021, 18.915], [2.735, 5.206, 23.551], [10.409, 6.778, 19.392], [10.426, 1.705, 23.5], [8.542, 9.712, 16.464], [7.987, 5.2, 23.552], [2.728, 8.706, 23.554], [10.38, 6.957, 21.543], [9.131, 6.954, 23.13], [8.483, 7.161, 19.086], [6.544, 8.702, 22.03], [1.343, 3.146, 17.647], [9.132, -0.049, 23.132], [1.103, 5.205, 19.979], [7.658, 3.448, 21.74], [3.166, 8.175, 16.144], [8.55, -0.56, 19.027], [3.878, -0.047, 23.13], [5.131, -0.048, 21.545], [7.66, -0.051, 21.744], [5.814, 3.445, 15.577], [5.131, 6.951, 21.543], [3.879, 6.954, 23.127], [3.881, 3.454, 23.131], [7.517, 8.556, 17.907], [5.977, 8.716, 19.87], [2.464, 0.73, 15.659], [1.295, 5.206, 22.024], [10.298, 0.132, 19.499], [6.42, 5.239, 19.906], [6.545, 5.2, 22.029], [7.659, 6.953, 21.742], [5.131, 3.452, 21.547], [10.382, -0.047, 21.544], [3.206, -0.222, 18.362], [10.428, 5.206, 23.497], [4.065, 6.364, 16.678], [6.517, 3.532, 17.767], [3.394, 7.506, 18.613], [2.409, 6.957, 21.736], [2.41, -0.044, 21.738], [6.352, 1.656, 19.841], [6.544, 1.699, 22.03], [0.298, 3.392, 19.332], [1.292, 8.706, 22.024], [0.773, 3.509, 14.689], [5.006, 0.094, 19.337], [10.423, 8.706, 23.499], [1.295, 1.705, 22.026], [2.734, 1.706, 23.556], [1.232, 1.641, 19.946], [0.797, 7.068, 17.658], [5.447, 10.105, 13.418], [9.59, 4.9, 18.483], [5.17, 8.702, 23.497], [9.132, 3.45, 23.127], [5.176, 1.702, 23.504], [5.177, 5.206, 23.503], [7.98, 8.702, 23.562], [2.41, 3.455, 21.74], [6.043, 7.054, 17.833], [2.709, 1.643, 17.408], [10.381, 3.451, 21.541], [2.034, 8.691, 17.682], [9.879, 5.939, 14.376], [9.151, 2.985, 14.464], [7.109, 4.227, 13.778], [0.586, 5.119, 16.235], [7.081, 1.906, 15.6], [0.537, -0.107, 17.604], [4.059, 2.713, 16.248], [1.25, 7.327, 12.969], [6.133, -0.25, 17.754], [0.641, 2.383, 11.883], [3.198, 6.547, 11.941], [7.59, 6.324, 14.652], [7.321, 0.016, 14.496], [7.667, 1.434, 17.814], [9.769, 1.127, 15.546], [8.222, 6.999, 16.644], [4.262, 5.111, 18.477], [2.308, 9.318, 14.19], [2.739, 2.595, 14.268], [5.7, 5.436, 15.861]]}, "run_times": ["melt and quench of 2 cells with the learned potential PET-MAD, 64 runs (164 atoms): 2,331 to 5,099 s each on 4 vCPUs (AMD EPYC, Intel Xeon).", "r²SCAN relaxation in VASP, 128 runs (164 atoms): 930 to 4,250 s each on 16 vCPUs (AMD EPYC, Intel Xeon).", "HSE06 single point in VASP, 4 runs (164 atoms): 1,273 to 1,551 s each on 16 vCPUs (AMD EPYC)."]}